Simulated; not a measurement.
{"molecule": "NbPhF4", "what": "The cross section and rate for the ionisation of tetrafluoro(phenyl)niobium by electrons, with its polarisability, in the gas", "formula": "C6H5F4Nb", "ligands": {"Ph": "phenyl"}, "about": "Each species is calculated as one molecule in vacuum, in its lowest form found. Molecules are chosen to fill series, and some have never been made.", "series": ["The ions of NbF4X, in the gas"], "method": {"structure": "The lowest form found of the neutral, a singlet, from starts that the learned potential OrbMol-v2 proposed. It was relaxed in ωB97X-D3(BJ), in PySCF.", "cross_section": "The binary-encounter-Bethe (BEB) model of Kim and Rudd (Phys. Rev. A 50, 3954), a formula with no fitted constant, on the binding and kinetic energies of Hartree–Fock orbitals from PySCF 2.15.1. Those are in def2-TZVP. The level with the largest share (100%) of the orbital that ωB97X-D3(BJ)'s ion lacks is moved to ωB97M-V's vertical ionisation energy, as is any that lies above that, and the others keep Hartree–Fock's energies, which are often too deep. The rates depend strongly on those levels, so they're rougher than the peak. It's the total over all the ions that a collision gives, but leaves out excitation followed by autoionisation. Orbitals of like energies are listed together. Atoms beyond Ne have that basis uncontracted, and SBKJC core potentials, after Huo and Kim (Chem. Phys. Lett. 319, 576). Ionisation from those cores is left out.", "on_G₀W₀'s_levels": "The same sum, on ωB97X-D3(BJ)'s orbitals in that basis, with their binding energies from PySCF's G₀W₀ (density-fitted, by analytic continuation), and with no level moved. Each estimates a band of the photoelectron spectrum, without spin–orbit coupling, though beyond about 20 eV a real band often breaks up into satellites. Levels that DFT puts deeper than 40 eV only keep DFT's energies, and are marked so. A level's make-up is Löwdin's, in the free atoms' orbitals.", "dipole_and_polarisability": "ωB97M-V without its VV10 term, in PySCF, with all electrons in x2c-TZVPPall and diffuse functions. The polarisability is the electronic part alone, from the dipole in small static fields."}, "checks_against_measurements": ["On 1 measured peak cross section of a transition metal's compound, BEB on Hartree–Fock's levels is off by 0.30 Å² (2.0%), but that is too few to judge. BEB on G₀W₀'s levels is off by 9.7%.", "The rates, and the cross sections away from the peak, aren't checked.", "On 23 measured first photoelectron bands of transition metals' compounds (mostly closed shells), G₀W₀ is off by a mean of 0.25 eV (2.6%) and at most 0.7 eV, which passes the limit of 5% that was set beforehand. Their deeper levels aren't checked.", "On 16 measured polarisabilities (of hydrides, halides, three metallocenes and OsO4), ωB97M-V is off by a mean of 0.31 Å³ (3.6%), which passes the limit of 6% that was set beforehand, as do its trends. It had no case like this one, so this counts as unchecked."], "vertical_ionisation_energy_eV": {"ωB97M-V": 9.67, "PBE0-D3(BJ)": 9.65, "r²SCAN-D4": 9.6, "B2GP-PLYP-D3(BJ)": 9.76}, "Hartree–Fock_orbitals_[binding_eV,kinetic_eV,electrons]": [[9.8, 28.0, 2, "moved to the ionisation energy"], [10.1, 28.3, 2], [12.6, 43.3, 2], [14.1, 37.7, 2], [14.4, 24.3, 2], [15.6, 41.0, 2], [16.5, 39.3, 2], [17.2, 85.9, 4], [17.3, 62.4, 4], [17.5, 83.4, 2], [17.7, 52.9, 2], [17.9, 66.2, 2], [17.9, 83.8, 2], [18.3, 74.8, 2], [18.9, 71.2, 2], [19.2, 78.4, 4], [19.5, 72.0, 2], [19.8, 31.7, 2], [20.3, 77.1, 2], [22.9, 39.4, 4], [28.2, 42.5, 4], [31.9, 39.2, 2], [41.6, 105.9, 4], [42.9, 104.7, 4], [51.3, 48.3, 6], [80.4, 31.3, 2], [306.5, 435.9, 12], [715.6, 1013.4, 8]], "BEB_cross_section_Å²": {"10 eV": 0.0501, "12 eV": 0.637, "15 eV": 1.7, "20 eV": 4.37, "30 eV": 10.1, "50 eV": 15.7, "70 eV": 17.6, "100 eV": 18.1, "200 eV": 15.5, "500 eV": 9.72, "1000 eV": 6.07}, "its_peak": {"eV": 93, "Å²": 18.1}, "BEB_rate_coefficient_for_Maxwellian_electrons_m³_per_s": {"kT = 2 eV": {"value": 3.1e-16, "with_the_methods'_highest_and_lowest_ionisation_energies": [3e-16, 3.2e-16]}, "kT = 3 eV": {"value": 2.5e-15, "with_the_methods'_highest_and_lowest_ionisation_energies": [2.5e-15, 2.6e-15]}, "kT = 5 eV": {"value": 1.7e-14, "with_the_methods'_highest_and_lowest_ionisation_energies": [1.7e-14, 1.7e-14]}, "kT = 10 eV": {"value": 1e-13, "with_the_methods'_highest_and_lowest_ionisation_energies": [1e-13, 1e-13]}}, "on_G₀W₀'s_levels": {"G₀W₀_levels_[binding_eV,kinetic_eV,electrons,make-up]": [[9.8, 30.6, 4, "96% C 2p"], [11.2, 45.2, 2, "63% C 2p"], [12.7, 38.7, 2, "68% C 2p, 29% H 1s"], [13.1, 27.5, 2, "91% C 2p"], [13.9, 54.1, 2, "48% C 2p, 33% F 2p"], [14.4, 90.8, 2, "100% F 2p"], [14.7, 80.7, 4, "80% F 2p"], [14.9, 84.2, 2, "98% F 2p"], [15.0, 66.6, 2, "64% F 2p, 22% C 2p"], [15.1, 49.2, 2, "50% C 2p, 30% F 2p"], [15.3, 85.0, 2, "97% F 2p"], [15.5, 55.9, 2, "58% C 2p, 36% F 2p"], [15.5, 74.6, 2, "79% F 2p"], [16.0, 43.1, 2, "34% C 2p, 30% H 1s"], [16.3, 58.8, 2, "49% F 2p, 34% C 2p"], [16.5, 78.6, 4, "81% F 2p"], [16.8, 69.8, 2, "77% F 2p, 22% Nb 4d"], [17.4, 78.3, 2, "77% F 2p"], [17.7, 28.5, 2, "59% C 2p, 25% H 1s"], [20.0, 40.1, 4, "52% C 2p, 30% C 2s"], [24.0, 43.4, 4, "60% C 2s, 28% C 2p"], [26.8, 39.8, 2, "72% C 2s"], [35.4, 109.2, 4, "90% F 2s"], [36.4, 106.2, 4, "86% F 2s"], [45.4, 46.6, 6, "92% Nb 4p", "DFT's"], [70.4, 31.3, 2, "96% Nb 4s", "DFT's"], [280.3, 435.4, 12, "99% C 1s", "DFT's"], [674.0, 1012.9, 8, "100% F 1s", "DFT's"]], "BEB_cross_section_Å²": {"10 eV": 0.0431, "12 eV": 0.689, "15 eV": 2.12, "20 eV": 6.26, "30 eV": 13.1, "50 eV": 19.4, "70 eV": 21.4, "100 eV": 21.6, "200 eV": 18.3, "500 eV": 11.3, "1000 eV": 7.03}, "its_peak": {"eV": 88, "Å²": 21.8}, "BEB_rate_coefficient_for_Maxwellian_electrons_m³_per_s": {"kT = 2 eV": 3.8e-16, "kT = 3 eV": 3.3e-15, "kT = 5 eV": 2.3e-14, "kT = 10 eV": 1.3e-13}, "agreement": "Its first level, at 9.77 eV, is 1% above ωB97M-V's vertical ionisation energy. Its peak is 20% above that on Hartree–Fock's levels, and its rate at kT = 3 eV is 29% above theirs."}, "in_ωB97M-V": {"dipole_moment_D": 2.99, "mean_polarisability_Å³": 17.0}, "atoms_in_ωB97X-D3(BJ)_Å": "Nb 0.000 0.000 0.000; C 0.593 -1.310 -2.727; C 0.527 -1.475 -4.110; C -0.220 -0.585 -4.886; C -0.904 0.470 -4.279; C -0.844 0.639 -2.896; C -0.093 -0.249 -2.098; H 1.182 -2.011 -2.131; H 1.062 -2.302 -4.584; H -0.269 -0.716 -5.971; H -1.489 1.167 -4.886; H -1.385 1.467 -2.433; F -1.319 -0.853 0.971; F 1.079 -1.529 0.101; F 1.390 1.040 0.630; F -1.081 1.522 -0.165", "run_times": ["ωB97X-D3(BJ) relaxations of a neutral species, with its vibrations, and its single points in four functionals and with spin–orbit coupling, and its ions at that structure, its Hartree–Fock orbitals and its dipole in small fields, in PySCF (16 atoms): 829 s on 16 vCPUs (Intel Xeon).", "ωB97X-D3(BJ) single points of a neutral and its cation, with the neutral's Hartree–Fock orbitals and G0W0 levels, in PySCF (16 atoms): 180 s on 16 vCPUs (AMD EPYC)."]}